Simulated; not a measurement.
{"formula": "ZnSiAsP", "space_group": "I2_12_12_1", "property": "band gap's change with temperature", "method": {"name": "the non-adiabatic theory of Allen, Heine and Cardona, with r²SCAN's electrons and harmonic phonons from displaced atoms in a supercell, and a learned potential's thermal expansion", "program": "VASP 6.6.1, with our DFT code for the Born charges, the electronic permittivity and the expansion's effect on the gap; UPET 0.3.1 for the learned potentials; phonopy 4.13.0 to test the phonons; and our own scripts for the force constants, the longest polar waves, Fröhlich's estimate and the expansion", "known_error": "In our tests on tetrahedral group IV, III–V and II–VI semiconductors, 12 slopes near 300 K were typically 12% off measurement, mostly too gentle, and 15 zero-point shifts 40% off (most against the values in Miglio et al., arXiv:2011.12765), mostly too large in size, but other crystals may err far more: in LiH the method missed nearly all of the gap's measured fall from 0 to 300 K."}, "notes": ["Each shift, and each change of the cell, is from the static crystal, whose atoms are at rest. A band edge's shift is positive upward in energy. The edges' wave vectors are the ground state's, and a real or warm crystal may order its valleys otherwise. Excitons, spin–orbit coupling and the phonons' anharmonicity are left out.", "The thermal expansion is by the quasi-harmonic approximation to first order, in the learned potential PET-OMAD, on a structure that the potential relaxed and DFT didn't. Its strains are put on the cell that is given, and DFT gives their effect on the gap.", "Such potentials' expansions are typically 10 to 20% off measurement, and sometimes far more, and they often err on which axis expands more.", "The phonons were calculated in one supercell, of 64 atoms and with one wave vector for its electrons, and interpolated to a mesh of 14×14×14, with a correction for longer polar waves.", "Fröhlich's binding, αħω, is what the field of the polar phonons alone would give a carrier at its band edge, and is only for comparison. Its mass is the square of the mean of √m over directions and over the edge's bands, a polar phonon's energy from the edge.", "A band edge's k is in the reciprocal vectors of the cell that is given.", "The gap at 300 K is the ground state's gap plus the shift, so it has that gap's error.", "The remaining notes are on the crystal's structure and ground state.", "The gap in r²SCAN is typically 20 to 30% too narrow, by our tests."], "caution": "Some of these results are doubtful; see the notes after them.", "structure": {"cell": {"a": 5.471, "b": 5.509, "c": 10.694}, "sites": [["Zn", "4c", 0, 0.25, 0.1175], ["Si", "4c", 0, 0.25, 0.6213], ["As", "4a", 0.26, 0, 0.25], ["P", "4b", 0.25, 0.5197, 0]], "relaxed_in": "r²SCAN", "starting_structure": "a calculated one from the Materials Project"}, "values": {"slope_at_300_K_meV_per_K": -0.27, "zero_point_shift_meV": -57, "shift_at_300_K_meV": -110, "change_from_0_to_300_K_meV": -53, "band_gap_at_300_K_in_r²SCAN_eV": 1.3, "by_vibrations_at_a_fixed_lattice": {"slope_at_300_K_meV_per_K": -0.28, "zero_point_shift_meV": -64, "shift_at_300_K_meV": -118}, "by_thermal_expansion": {"slope_at_300_K_meV_per_K": 0.01, "zero_point_shift_meV": 8, "shift_at_300_K_meV": 9}, "valence_edge_at_a_fixed_lattice": {"at": "Γ", "slope_at_300_K_meV_per_K": 0.1, "zero_point_shift_meV": 25, "shift_at_300_K_meV": 44}, "conduction_edge_at_a_fixed_lattice": {"at": "a point near k = (0.11, 0, 1)", "slope_at_300_K_meV_per_K": -0.18, "zero_point_shift_meV": -39, "shift_at_300_K_meV": -74}, "frohlich_coupling": {"hole": 0.16, "electron": 0.16}, "frohlich_binding_meV": {"hole": 7, "electron": 7}, "frohlich_mass_m_e": {"hole": 0.39, "electron": 0.38}, "mean_electronic_permittivity": 10.2, "mean_static_permittivity": 11.9, "mean_polar_phonon_meV": 44, "mean_phonon_meV": 31, "rms_displacement_along_one_axis_pm": {"Si": {"0 K": 4.7, "300 K": 7.8}, "P": {"0 K": 4.7, "300 K": 7.9}, "Zn": {"0 K": 4.6, "300 K": 9.5}, "As": {"0 K": 3.9, "300 K": 7.9}}, "volume_change_in_a_learned_potential_percent": {"0 K": 0.54, "300 K": 0.83}, "axes_change_at_300_K_in_a_learned_potential_percent": {"a": 0.17, "b": 0.48, "c": 0.18}}, "ground_state": {"method": "r²SCAN", "program": "our DFT code", "energy_above_hull_meV_per_atom": 8, "band_gap_eV": 1.41, "magnetic_order": "none"}, "notes_on_the_results": {"notes": ["A second learned potential, PET-MAD, gives its own expansion, likewise of a structure that it relaxed, which moves the gap by +9 meV at 0 K and +14 meV at 300 K, with a slope of +0.029 meV/K.", "Halving that mesh moves the shifts at 0 and 300 K by 4 and 1 meV, and the slope by 0.02 meV/K.", "The conduction edge's shift was taken 0.04 Å⁻¹ from it, at the nearest point that the sums' meshes hold, which makes it less sure.", "In VASP's runs for the vibrations, the gap between the wave vectors of the ground state's edges is 1.41 eV before any shift."]}, "run_times": {"this_property": ["Our DFT code, r²SCAN single point, 8 runs (8 atoms): from 12 s (128 k-points) to 19 s (245 k-points) on 4 vCPUs (AMD EPYC), summing to 2.2 min.", "Our DFT code, r²SCAN DFPT permittivity and Born charges with their ground state (8 atoms, 128 k-points, 432-point k-mesh for the density and further k-points of its own for the field's response): 26 s on 16 vCPUs (AMD EPYC).", "The learned potential PET-OMAD, relaxation, and quasi-harmonic phonons in supercells (8-atom unit cell): 50 s on 4 vCPUs (Intel Xeon).", "Our DFT code, r²SCAN single point with band energies, 11 runs (8 atoms, 72 k-points): from 5 s (bands at 1 k-point) to 14 s (bands at 32 k-points) on 4 vCPUs (AMD EPYC), summing to 2.1 min.", "The learned potential PET-MAD, relaxation, and quasi-harmonic phonons in supercells (8-atom unit cell): 59 s on 4 vCPUs (Intel Xeon)."]}}